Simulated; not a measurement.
{"formula": "Mg2B2O5", "space_group": "P-1", "property": "point defect", "of": {"defect": "Al on Mg's site", "site": ["Mg", "2i", 0.2313, 0.2098, 0.3543]}, "method": {"name": "HSE06 supercell at one k-point, with the atoms held where r²SCAN left them after a search in PBEsol, and corrected for its size", "program": "VASP 6.6.1, with our DFT code for the band gap and the permittivities, and pydefect 0.10.1 for the correction", "known_error": "Twenty donors' levels were 0.13 eV from measured ones on average, but the eight deeper than 0.1 eV were 0.3 off and the worst 1.2."}, "notes": ["Only the nearest neighbours are listed, so longer bonds may be left out.", "The remaining notes are on the crystal's structure and ground state.", "The gap in r²SCAN is typically 20 to 30% too narrow, by our tests."], "caution": "Some of these results are doubtful; see the notes after them.", "values": {"host_band_gap_eV": 7.17, "stable_charges": null, "transition_levels": [{"charges": "+1/-1", "above_valence_band_eV": null, "below_conduction_band_eV": null}]}, "structure": {"cell": {"a": 3.111, "b": 6.162, "c": 9.202, "alpha": 104.43, "beta": 90.26, "gamma": 92.08}, "sites": [["Mg", "2i", 0.2313, 0.2098, 0.3543], ["Mg", "2i", 0.2657, 0.6271, 0.8973], ["B", "2i", 0.1644, 0.1205, 0.8308], ["B", "2i", 0.1995, 0.6817, 0.3569], ["O", "2i", 0.0632, 0.8618, 0.3001], ["O", "2i", 0.2357, 0.3042, 0.9466], ["O", "2i", 0.2416, 0.4775, 0.2583], ["O", "2i", 0.2708, 0.7249, 0.5053], ["O", "2i", 0.2771, 0.9069, 0.8197]], "relaxed_in": "r²SCAN", "starting_structure": "a measured one from the Crystallography Open Database"}, "ground_state": {"method": "r²SCAN", "program": "our DFT code", "energy_above_hull_meV_per_atom": 0, "magnetic_order": "none"}, "notes_on_the_results": {"notes": ["Charges from +1 to −1 were calculated, in a supercell of 108 atoms whose images lie 10.3 Å apart. There, at one mean-value k-point, away from Γ, VASP relaxed 13 defect structures with PBEsol, and then, with r²SCAN, the best at each charge that the defect held. A relaxation stops, often at its first step in the second functional, once it is predicted to gain under 4 meV more in the first or 8 meV in the second, and that gain is counted. One that runs out of steps may have up to 50 meV left. The size correction (after Kumagai and Oba) uses a static permittivity of 6.2 to 7.3 by axis. Of two sites it is on the one that is lowest at a charge of +1, by 0.18 eV in PBEsol. Its other charges were started only there, and on another site its levels may differ.", "VASP then ran HSE06 on two of the defect's structures and on the perfect cell, with the atoms held. Those are the states that were stable in r²SCAN or might become so, and the hybrid hasn't tested any other charge. The valence-band top is the perfect cell's highest level, moved by r²SCAN's step from its k-point to the true top, and the gap of 7.2 eV is HSE06's by our DFT code.", "The study in r²SCAN has these doubts. At a charge of −1, but for the move of the conduction-band bottom to HSE06's, electrons are bound hardly more deeply than in the perfect crystal, if at all, and may lie on the host. So that charge isn't counted. Whether a charge more negative than 0 is stable isn't known, since that turns on an energy that this method can't give. The hybrid ran only on its structures, so a level beside a charge of −1 isn't settled here either.", "As the Fermi level rises through the gap, the defect's charge seems to go from +1 to −1. (+1/−1) isn't settled: at a charge of 0, the search for a trapped electron found only one that has at most a quarter of its orbital on any one atom, and whose depth this method can't give. Such a carrier can still be a small polaron that one atom shares with its neighbours. By r²SCAN or r²SCAN+rVV10, with the self-interaction taken out, most that we examined had over two thirds of their orbital on seven atoms. Whatever that state's energy, the charges +1 and −1 cross 5.67 eV above the valence-band top and 1.50 eV below the conduction-band bottom, so the donor level is at least that deep. The charge of −1 may not be stable at all, since the state at a charge of 0 may lie lower.", "Counting from the valence-band top, the study from r²SCAN's energies, in the same gap, has (+1/−1) unsettled at 5.72 eV. Not all of that study's levels are settled.", "At a charge of +1, it has 6 O at 1.85 to 2.05 Å, where Mg had 6 O at 1.98 to 2.22 Å. At a charge of −1, it has 5 O at 1.85 to 1.91 Å, where Mg had 6 O at 1.98 to 2.22 Å (of which 1 O is now 3.03 Å away), and one O atom has moved 1.0 Å away from the defect's site.", "HSE06 often makes so wide a gap too narrow, by a few tenths of an eV or, in the widest, by over 2 eV, so levels may lie further from one edge or both than is given, and one just inside the true gap may be missed."]}, "run_times": {"this_property": ["Our DFT code, r²SCAN single point (18 atoms, 60 k-points): 12 s on 4 vCPUs (AMD EPYC).", "Our DFT code, HSE06 single point with band energies (18 atoms, 30 k-points, bands at 1 k-point): 47 s on 16 vCPUs (AMD EPYC).", "Our DFT code, r²SCAN single point with band energies (18 atoms, 120 k-points, bands at 4 k-points): 9 s on 16 vCPUs (AMD EPYC).", "Our DFT code, r²SCAN DFPT Γ-point phonons, permittivity and Born charges with their ground state (18 atoms, 60 k-points, further k-points of its own for the field's response): 32 s on 16 vCPUs (AMD EPYC).", "pydefect, finite-size charge corrections, 20 runs: 2 to 6 s each on 4 vCPUs (AMD EPYC), summing to 69 s.", "Its runs, timed or not, include those on the perfect crystal, and the semilocal search for the defect's structures."]}}